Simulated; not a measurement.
{"material": "amorphous Mg₀.₉Ba₀.₁O₁ on monolayer MoS₂", "family": "amorphous insulators on monolayer channels", "design": {"channel": "MoS2", "host": "Mg", "guest": "Ba", "share": 0.1, "nitrogen": 0}, "what": "one periodic stack of amorphous Mg₀.₉Ba₀.₁O₁ and monolayer MoS₂, with two interfaces", "formula": "Ba7Mg63Mo12H8O74S24", "method": "A stack is periodic, with one perfect trigonal prismatic sheet of 12 formula units between the two faces of a film of the insulator. The film was melted and quenched alone by the learned potential PET-MAD, with every mass set to 25 u, and four hydrogens on each face, which extra anions balance (two H₂O in an oxide). Restraints kept it within 21 Å, the anions apart, and each hydrogen on an anion near its face. That potential, with D3's dispersion, laid the sheet on the film and set the stack's height. Then r²SCAN+rVV10 relaxed its atoms for up to about eight steps at Γ, and r²SCAN at one other k-point lined up the sheet and the film's middle by the potentials at their atoms. The insulator's edges are medians over 6 cells of the glass alone, which PET-MAD quenched and r²SCAN relaxed. They are from PBE0 with 1/ε∞ of exact exchange, in one snapshot of PET-MAD's zero-point and 300 K vibrations. The sheet is cut from the 2H crystal, as r²SCAN+rVV10 relaxes that. Its edges are the free sheet's in HSE06, each moved as spin–orbit coupling moves r²SCAN's. The code is our DFT code, but for the crystal, the spin–orbit shifts and the glass's ε∞, which are VASP's.", "check_against_measurements": {"summary": "This method failed its check, against 20 barriers for holes by photoemission on MoS₂ and WS₂ of one or more layers. A change of insulator was 1.31 eV off (root mean square), where 0.5 was allowed and predicting no change gives 1.28. The values were 1.0 eV off, and the worst, one each of TiO₂ and ZnO, 2.5 eV. Three changes of channel on silica were 0.95 eV off, against 0.57. Six conduction edges by internal photoemission were from 0.4 eV too low to 1.4 eV too high. These figures are from before hydrogen was tethered to the anions in the melt. The channel's gap, which the barrier for electrons subtracts, is unchecked, as are the density, the permittivity and the bonds.", "properties": {}}, "caveats": ["The barriers rest on the dipoles of the film's faces, which the potential and the assumed amount of hydrogen set, and the standard errors leave that out. The potential feels no long-range field, and nothing keeps a film unpolarised. So a stack's barriers are for the film's middle, between faces whose own can differ by 2 eV. An insulator that is grown on a sheet may meet it quite differently, and its screening of the sheet's gap isn't included.", "A stack has a gap if r²SCAN gives it over 0.3 eV at its one k-point. The others are averaged in, and the mean is unsound if they are the majority.", "By our own rule, a cell is partly crystallised if its cations' strongest Bragg peak is over half a perfect crystal's. Glassy ones have 0.15 to 0.4 of it, and some lie between.", "The hybrid's gaps of these glasses can miss those of real films by about 2 eV either way. Silica's is 9.9 eV against a measured 8.9 (Afanas'ev and Stesmans, 2000).", "The quick quench leaves defects in some films, such as molecules of water, or silicon with under four anions."], "this_stack": {"electron_barrier_ev": 3.068, "hole_barrier_ev": 0.362, "r2scan_gap_at_one_k_point_ev": 0.753}, "mean_of_all_stacks": {"electron_barrier_ev": 3.234, "hole_barrier_ev": 0.196, "percent_with_a_gap": 68.75}, "partly_crystallised": false, "strongest_bragg_peak_of_the_cations": 0.187, "closest_pair_across_without_hydrogen": {"atoms": "S–Mg", "angstrom": 2.72}, "hydrogens_on_no_anion": 0, "oxygens_with_two_or_more_hydrogens": 0, "quench_ps": 15.0, "structure_from_learned_potential": {"lattice_angstrom": [[11.0, 0.0, 0.0], [-5.5, 9.526, 0.0], [0.0, 0.0, 25.854]], "sites_fractional": [["Mo", 0.1667, 0.6722, 0.0458], ["S", 0.8328, 0.3415, 0.9854], ["S", 0.8355, 0.3423, 0.1059], ["Mo", 0.3313, 0.006, 0.0456], ["S", 0.9998, 0.6735, 0.9861], ["S", 0.9999, 0.6736, 0.106], ["Mo", 0.166, 0.1734, 0.0455], ["S", 0.834, 0.8395, 0.9866], ["S", 0.8339, 0.8423, 0.1054], ["Mo", 0.332, 0.505, 0.0461], ["S", 0.0005, 0.1745, 0.9845], ["S", 0.9995, 0.1744, 0.1053], ["Mo", 0.4985, 0.8386, 0.0459], ["S", 0.1672, 0.5067, 0.9852], ["S", 0.1655, 0.5045, 0.1056], ["Mo", 0.4992, 0.3414, 0.0464], ["S", 0.1659, 0.0064, 0.9854], ["S", 0.1663, 0.0075, 0.106], ["Mo", 0.6657, 0.6722, 0.0465], ["S", 0.3335, 0.3397, 0.9858], ["S", 0.3314, 0.3393, 0.1061], ["Mo", 0.8348, 0.0087, 0.0449], ["S", 0.4983, 0.6712, 0.9866], ["S", 0.4989, 0.6727, 0.1067], ["Mo", 0.6676, 0.1763, 0.0462], ["S", 0.3328, 0.8395, 0.9856], ["S", 0.3342, 0.8416, 0.1056], ["Mo", 0.8329, 0.5068, 0.0461], ["S", 0.4988, 0.1742, 0.9868], ["S", 0.4992, 0.1736, 0.1055], ["Mo", 0.0011, 0.8407, 0.0461], ["S", 0.6663, 0.5068, 0.9862], ["S", 0.6668, 0.5069, 0.1067], ["Mo", 1.0, 0.3404, 0.0451], ["S", 0.6645, 0.0098, 0.9864], ["S", 0.6674, 0.0065, 0.1046], ["O", 0.8342, 0.2823, 0.7585], ["O", 0.3924, 0.6489, 0.5052], ["O", 0.0585, 0.905, 0.7605], ["Mg", 0.9431, 0.4767, 0.788], ["O", 0.7645, 0.3927, 0.6389], ["Mg", 0.3984, 0.1838, 0.3965], ["O", 0.5121, 0.6832, 0.4088], ["O", 0.2957, 0.766, 0.4176], ["O", 0.8596, 0.95, 0.6752], ["O", 0.7878, 0.6475, 0.7027], ["Mg", 0.9404, 0.6115, 0.6454], ["O", 0.6791, 0.1046, 0.6126], ["Mg", 0.4884, 0.4939, 0.3907], ["Mg", 0.7595, 0.6294, 0.5356], ["O", 0.0992, 0.0522, 0.2953], ["Mg", 0.0626, 0.4259, 0.3543], ["Mg", 0.659, 0.4561, 0.8191], ["O", 0.162, 0.7249, 0.7766], ["Mg", 0.6266, 0.1592, 0.7667], ["O", 0.5481, 0.1916, 0.5361], ["O", 0.0245, 0.772, 0.4295], ["O", 0.3275, 0.2596, 0.572], ["O", 0.2028, 0.6657, 0.2119], ["Mg", 0.1629, 0.6285, 0.7124], ["Mg", 0.2551, 0.6481, 0.5587], ["O", 0.9618, 0.5338, 0.7133], ["Mg", 0.5283, 0.9637, 0.6586], ["O", 0.3971, 0.0369, 0.7717], ["Mg", 0.0877, 0.2543, 0.7076], ["O", 0.3093, 0.2304, 0.8077], ["Mg", 0.32, 0.7397, 0.2719], ["Mg", 0.5514, 0.005, 0.5537], ["Mg", 0.3928, 0.9241, 0.3636], ["Mg", 0.3375, 0.1012, 0.5304], ["Mg", 0.3955, 0.6253, 0.687], ["O", 0.2864, 0.1358, 0.4626], ["Mg", 0.2311, 0.9008, 0.7306], ["O", 0.2682, 0.9964, 0.3748], ["Mg", 0.1178, 0.1799, 0.5589], ["O", 0.1671, 0.3295, 0.5002], ["Ba", 0.8682, 0.7952, 0.8563], ["O", 0.8038, 0.9193, 0.3233], ["O", 0.1732, 0.6166, 0.323], ["O", 0.0238, 0.4013, 0.8428], ["Mg", 0.1256, 0.9816, 0.4253], ["O", 0.8585, 0.2682, 0.4566], ["Mg", 0.922, 0.8649, 0.2835], ["Mg", 0.3301, 0.6338, 0.3679], ["Mg", 0.6205, 0.8247, 0.3546], ["Mg", 0.8886, 0.2117, 0.8168], ["Mg", 0.9532, 0.7, 0.7495], ["Mg", 0.817, 0.6707, 0.4289], ["O", 0.1074, 0.825, 0.665], ["O", 0.8784, 0.7016, 0.5938], ["O", 0.7102, 0.8551, 0.5842], ["Ba", 0.3084, 0.4651, 0.812], ["Mg", 0.6653, 0.125, 0.4383], ["O", 0.5608, 0.5514, 0.5531], ["O", 0.3731, 0.988, 0.8835], ["O", 0.0408, 0.1043, 0.4188], ["Mg", 0.1452, 0.4476, 0.6347], ["Mg", 0.0683, 0.6893, 0.3658], ["Mg", 0.0397, 0.9618, 0.6824], ["Mg", 0.4614, 0.8451, 0.7569], ["Mg", 0.2399, 0.2852, 0.431], ["Mg", 0.21, 0.2598, 0.3014], ["O", 0.7761, 0.5067, 0.4829], ["Mg", 0.652, 0.6817, 0.7409], ["Mg", 0.6746, 0.4414, 0.696], ["Mg", 0.4681, 0.4541, 0.6193], ["O", 0.5853, 0.5795, 0.8268], ["Mg", 0.9777, 0.0773, 0.3481], ["Ba", 0.4783, 0.1725, 0.2335], ["O", 0.2147, 0.4488, 0.4004], ["Mg", 0.2951, 0.1544, 0.6378], ["O", 0.9908, 0.1515, 0.7723], ["O", 0.5927, 0.3017, 0.8694], ["O", 0.4844, 0.3221, 0.6645], ["O", 0.5948, 0.253, 0.4127], ["Mg", 0.7626, 0.7599, 0.6391], ["Mg", 0.5171, 0.7036, 0.584], ["O", 0.9214, 0.4832, 0.376], ["O", 0.1169, 0.6038, 0.6171], ["Ba", 0.9522, 0.5644, 0.2465], ["Mg", 0.5533, 0.629, 0.4788], ["Mg", 0.5408, 0.96, 0.8812], ["Mg", 0.2164, 0.5165, 0.4677], ["Mg", 0.5794, 0.7534, 0.8262], ["Mg", 0.9168, 0.4683, 0.4515], ["O", 0.6267, 0.0056, 0.726], ["O", 0.8215, 0.7262, 0.2274], ["O", 0.4552, 0.4242, 0.4613], ["O", 0.693, 0.156, 0.2121], ["Mg", 0.0607, 0.8598, 0.5834], ["Ba", 0.7525, 0.1475, 0.3024], ["Mg", 0.4076, 0.1471, 0.8427], ["O", 0.5842, 0.9748, 0.383], ["O", 0.6017, 0.329, 0.7593], ["O", 0.3179, 0.5117, 0.5989], ["Mg", 0.3598, 0.4222, 0.5299], ["O", 0.473, 0.6713, 0.755], ["O", 0.6756, 0.3538, 0.2886], ["O", 0.9201, 0.1061, 0.539], ["Mg", 0.803, 0.9985, 0.7385], ["O", 0.3423, 0.3382, 0.242], ["Ba", 0.5809, 0.5594, 0.2721], ["Mg", 0.8335, 0.0487, 0.6148], ["O", 0.7523, 0.8489, 0.7861], ["Mg", 0.1315, 0.0961, 0.7783], ["O", 0.2185, 0.8836, 0.5399], ["Mg", 0.2857, 0.8464, 0.8313], ["O", 0.3517, 0.3128, 0.3589], ["O", 0.4372, 0.8079, 0.8316], ["O", 0.0987, 0.0376, 0.6079], ["O", 0.4, 0.0464, 0.639], ["Mg", 0.582, 0.3421, 0.4802], ["Ba", 0.8663, 0.3315, 0.5569], ["O", 0.0233, 0.2586, 0.3174], ["O", 0.8615, 0.5861, 0.813], ["O", 0.463, 0.7067, 0.3066], ["O", 0.2049, 0.1583, 0.7051], ["O", 0.9806, 0.2648, 0.6458], ["O", 0.6217, 0.9708, 0.4899], ["O", 0.0916, 0.5706, 0.4985], ["Mg", 0.165, 0.7663, 0.4748], ["Mg", 0.404, 0.2273, 0.7383], ["O", 0.0185, 0.7671, 0.3071], ["O", 0.6832, 0.5683, 0.3707], ["O", 0.6683, 0.8678, 0.8901], ["Mg", 0.194, 0.9455, 0.3061], ["O", 0.2048, 0.4679, 0.708], ["O", 0.5597, 0.6388, 0.6569], ["Mg", 0.7157, 0.4101, 0.3612], ["O", 0.7559, 0.7584, 0.4809], ["O", 0.4254, 0.8237, 0.5905], ["Mg", 0.8656, 0.3324, 0.6866], ["Mg", 0.4767, 0.8159, 0.4505], ["O", 0.3661, 0.9371, 0.2871], ["Mg", 0.7661, 0.9221, 0.5154], ["Mg", 0.5755, 0.2257, 0.6169], ["O", 0.3487, 0.7898, 0.6921], ["Mg", 0.9791, 0.1933, 0.4701], ["Mg", 0.2713, 0.8372, 0.6259], ["O", 0.6905, 0.1308, 0.8443], ["H", 0.2998, 0.3373, 0.2094], ["H", 0.7087, 0.1119, 0.1828], ["H", 0.8215, 0.7555, 0.1924], ["H", 0.2348, 0.6947, 0.1774], ["H", 0.6778, 0.2065, 0.8592], ["H", 0.5934, 0.3184, 0.9058], ["H", 0.6432, 0.8166, 0.9221], ["H", 0.0189, 0.4296, 0.8775]]}, "structure_after_r2scan": {"lattice_angstrom": [[11.0, 0.0, 0.0], [-5.5, 9.526, 0.0], [0.0, 0.0, 25.854]], "sites_fractional": [["Mo", 0.1082, 0.654, 0.0429], ["S", 0.7744, 0.3221, 0.9828], ["S", 0.7749, 0.3215, 0.1038], ["Mo", 0.2746, 0.9883, 0.0424], ["S", 0.9406, 0.6543, 0.9829], ["S", 0.9426, 0.6534, 0.1041], ["Mo", 0.1071, 0.1544, 0.0428], ["S", 0.7774, 0.8203, 0.9841], ["S", 0.7743, 0.8218, 0.1039], ["Mo", 0.274, 0.4879, 0.0427], ["S", 0.9408, 0.154, 0.9819], ["S", 0.9407, 0.1544, 0.1034], ["Mo", 0.4397, 0.8204, 0.0415], ["S", 0.1073, 0.4875, 0.982], ["S", 0.1073, 0.4869, 0.1032], ["Mo", 0.4412, 0.3219, 0.0436], ["S", 0.1068, 0.9869, 0.9824], ["S", 0.1092, 0.9892, 0.1037], ["Mo", 0.6077, 0.6545, 0.0434], ["S", 0.2748, 0.321, 0.9824], ["S", 0.2732, 0.3216, 0.1033], ["Mo", 0.7751, 0.988, 0.0427], ["S", 0.4415, 0.6533, 0.9819], ["S", 0.44, 0.6551, 0.1031], ["Mo", 0.6072, 0.1561, 0.0434], ["S", 0.2728, 0.8215, 0.9813], ["S", 0.2755, 0.8223, 0.1021], ["Mo", 0.7742, 0.488, 0.0436], ["S", 0.4405, 0.1555, 0.9826], ["S", 0.4403, 0.1544, 0.1037], ["Mo", 0.9422, 0.8207, 0.0443], ["S", 0.6078, 0.4886, 0.983], ["S", 0.6076, 0.4884, 0.1043], ["Mo", 0.9407, 0.3207, 0.0427], ["S", 0.6083, 0.9914, 0.983], ["S", 0.6055, 0.9857, 0.1017], ["O", 0.8261, 0.2452, 0.7513], ["O", 0.4064, 0.6462, 0.5065], ["O", 0.0756, 0.913, 0.7667], ["Mg", 0.8679, 0.4376, 0.782], ["O", 0.7724, 0.3964, 0.6401], ["Mg", 0.4196, 0.1903, 0.3956], ["O", 0.5303, 0.6886, 0.4096], ["O", 0.3132, 0.7732, 0.417], ["O", 0.848, 0.9392, 0.6808], ["O", 0.8159, 0.6649, 0.7003], ["Mg", 0.951, 0.6168, 0.6471], ["O", 0.6883, 0.1041, 0.6172], ["Mg", 0.5096, 0.4993, 0.391], ["Mg", 0.7766, 0.6295, 0.5343], ["O", 0.1206, 0.0585, 0.2934], ["Mg", 0.0812, 0.4281, 0.3548], ["Mg", 0.6604, 0.4834, 0.8264], ["O", 0.2162, 0.7617, 0.769], ["Mg", 0.6206, 0.1439, 0.7666], ["O", 0.561, 0.1927, 0.5398], ["O", 0.0441, 0.7793, 0.4294], ["O", 0.3378, 0.2561, 0.5747], ["O", 0.226, 0.6624, 0.2101], ["Mg", 0.1704, 0.6235, 0.7147], ["Mg", 0.2644, 0.6445, 0.5593], ["O", 0.9668, 0.5292, 0.717], ["Mg", 0.535, 0.9495, 0.6598], ["O", 0.4101, 0.0658, 0.777], ["Mg", 0.1015, 0.2575, 0.7117], ["O", 0.3322, 0.2565, 0.8123], ["Mg", 0.3406, 0.7427, 0.2716], ["Mg", 0.5709, 0.0089, 0.5538], ["Mg", 0.4166, 0.9324, 0.3627], ["Mg", 0.3521, 0.1064, 0.5299], ["Mg", 0.4071, 0.6069, 0.6889], ["O", 0.3092, 0.1434, 0.4614], ["Mg", 0.258, 0.9328, 0.7264], ["O", 0.2903, 0.0035, 0.3732], ["Mg", 0.1281, 0.1852, 0.563], ["O", 0.1842, 0.3302, 0.5012], ["Ba", 0.8916, 0.821, 0.8542], ["O", 0.8242, 0.9216, 0.3226], ["O", 0.1934, 0.6193, 0.3224], ["O", 0.0016, 0.4171, 0.8353], ["Mg", 0.1479, 0.9884, 0.4246], ["O", 0.8783, 0.2721, 0.4561], ["Mg", 0.9441, 0.8692, 0.2834], ["Mg", 0.3495, 0.6382, 0.3681], ["Mg", 0.6422, 0.8325, 0.3561], ["Mg", 0.9009, 0.2216, 0.8172], ["Mg", 0.9781, 0.7087, 0.7514], ["Mg", 0.8364, 0.6762, 0.428], ["O", 0.1163, 0.8268, 0.667], ["O", 0.8951, 0.7069, 0.5922], ["O", 0.7185, 0.8602, 0.5835], ["Ba", 0.3136, 0.4793, 0.8214], ["Mg", 0.6865, 0.1289, 0.4358], ["O", 0.5776, 0.5523, 0.5538], ["O", 0.3914, 0.0032, 0.8864], ["O", 0.0615, 0.1103, 0.418], ["Mg", 0.1582, 0.4485, 0.6366], ["Mg", 0.0967, 0.6989, 0.3678], ["Mg", 0.0363, 0.9575, 0.6883], ["Mg", 0.4411, 0.8122, 0.7562], ["Mg", 0.2599, 0.2899, 0.4313], ["Mg", 0.2314, 0.2671, 0.3004], ["O", 0.7933, 0.5065, 0.4829], ["Mg", 0.69, 0.7353, 0.7266], ["Mg", 0.6899, 0.4584, 0.6964], ["Mg", 0.4846, 0.4537, 0.6192], ["O", 0.5866, 0.5953, 0.8549], ["Mg", 0.9982, 0.0829, 0.3474], ["Ba", 0.4977, 0.1838, 0.2384], ["O", 0.2334, 0.4524, 0.4007], ["Mg", 0.3014, 0.1536, 0.6421], ["O", 0.0113, 0.1611, 0.7786], ["O", 0.6122, 0.3216, 0.873], ["O", 0.4958, 0.3262, 0.6692], ["O", 0.6148, 0.2579, 0.4129], ["Mg", 0.7768, 0.7616, 0.633], ["Mg", 0.5253, 0.7047, 0.5842], ["O", 0.9443, 0.492, 0.376], ["O", 0.1205, 0.5976, 0.617], ["Ba", 0.9743, 0.5645, 0.2535], ["Mg", 0.5695, 0.6307, 0.4799], ["Mg", 0.5541, 0.9661, 0.8799], ["Mg", 0.2307, 0.5147, 0.4687], ["Mg", 0.5934, 0.7605, 0.825], ["Mg", 0.9352, 0.4711, 0.4511], ["O", 0.6086, 0.9806, 0.7306], ["O", 0.8454, 0.7313, 0.2268], ["O", 0.4732, 0.4277, 0.4612], ["O", 0.6913, 0.141, 0.2045], ["Mg", 0.0748, 0.8711, 0.5871], ["Ba", 0.7709, 0.1412, 0.2966], ["Mg", 0.4281, 0.1692, 0.8471], ["O", 0.6111, 0.9887, 0.3781], ["O", 0.6399, 0.3546, 0.7645], ["O", 0.3329, 0.5119, 0.6017], ["Mg", 0.376, 0.4207, 0.5304], ["O", 0.4938, 0.6594, 0.7576], ["O", 0.7069, 0.3548, 0.2881], ["O", 0.9329, 0.1094, 0.5397], ["Mg", 0.8056, 0.0217, 0.7415], ["O", 0.3669, 0.3492, 0.2412], ["Ba", 0.604, 0.573, 0.2748], ["Mg", 0.8467, 0.0503, 0.6166], ["O", 0.7668, 0.8632, 0.7869], ["Mg", 0.1548, 0.1085, 0.783], ["O", 0.2257, 0.8954, 0.5409], ["Mg", 0.3089, 0.8765, 0.828], ["O", 0.3756, 0.3202, 0.3572], ["O", 0.4454, 0.812, 0.8326], ["O", 0.0959, 0.0418, 0.6147], ["O", 0.4021, 0.0389, 0.6519], ["Mg", 0.5978, 0.3428, 0.4805], ["Ba", 0.8758, 0.337, 0.5568], ["O", 0.0418, 0.2635, 0.3155], ["O", 0.8651, 0.6017, 0.8136], ["O", 0.4855, 0.7135, 0.3068], ["O", 0.2172, 0.1577, 0.7099], ["O", 0.9946, 0.2625, 0.6468], ["O", 0.6366, 0.9745, 0.4884], ["O", 0.1094, 0.5751, 0.4986], ["Mg", 0.1786, 0.7722, 0.4774], ["Mg", 0.427, 0.2494, 0.7427], ["O", 0.0412, 0.7724, 0.3081], ["O", 0.7034, 0.5708, 0.3696], ["O", 0.6761, 0.8798, 0.8933], ["Mg", 0.2148, 0.9511, 0.3052], ["O", 0.2137, 0.464, 0.7108], ["O", 0.5793, 0.6423, 0.6568], ["Mg", 0.7375, 0.4118, 0.3614], ["O", 0.7722, 0.7606, 0.4808], ["O", 0.4325, 0.8285, 0.5869], ["Mg", 0.8737, 0.3278, 0.6833], ["Mg", 0.4862, 0.8126, 0.4536], ["O", 0.3852, 0.9405, 0.285], ["Mg", 0.781, 0.9252, 0.5149], ["Mg", 0.5837, 0.2198, 0.6225], ["O", 0.3616, 0.7622, 0.6857], ["Mg", 0.9972, 0.1957, 0.4707], ["Mg", 0.2782, 0.8285, 0.6282], ["O", 0.7018, 0.1414, 0.8455], ["H", 0.3245, 0.3571, 0.2097], ["H", 0.6771, 0.0607, 0.1848], ["H", 0.8405, 0.7619, 0.1924], ["H", 0.2553, 0.7192, 0.1795], ["H", 0.6905, 0.2166, 0.8615], ["H", 0.6145, 0.3455, 0.9089], ["H", 0.6288, 0.789, 0.9099], ["H", 0.9996, 0.4682, 0.865]]}, "definitions": "The barrier for holes is the channel's valence edge less the insulator's, and that for electrons is the insulator's conduction edge less the channel's. By our own rule, the glass's valence edge passes over one filled level for every 20 anions, which in oxides usually puts it 0.2 to 0.7 eV under the highest, and with nitrogen can put it further. Its conduction edge passes over up to as many empty levels that are spread over fewer than ten atoms.", "run_times": ["r²SCAN and HSE06 on the channel in our DFT code, 2 runs (3 to 12 atoms): 8 to 30 s each on 16 vCPUs (AMD EPYC, Intel Xeon).", "melt, quench and vibrations of the glass with PET-MAD, 6 runs (126 atoms): 1,960 to 3,613 s each on 4 vCPUs (AMD EPYC).", "r²SCAN relaxation of the glass in our DFT code, 6 runs (126 atoms): 153 to 312 s each on 16 vCPUs (AMD EPYC, Intel Xeon).", "levels of the glass in our DFT code, once with HSE06 and twice with dielectric-dependent PBE0, 6 runs (126 atoms): 444 to 692 s each on 16 vCPUs (AMD EPYC).", "melt and quench of the film with PET-MAD, 16 runs (152 atoms): 1,281 to 3,345 s each on 4 vCPUs (AMD EPYC, Intel Xeon).", "relaxation of the sheet on the film with PET-MAD and D3, 16 runs (188 atoms): 494 to 800 s each on 4 vCPUs (AMD EPYC).", "r²SCAN+rVV10 relaxation of the stack in our DFT code, 16 runs (188 atoms): 93 to 398 s each on 16 vCPUs (AMD EPYC, Intel Xeon)."]}